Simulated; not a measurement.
{"formula": "La3Au3Bi4", "space_group": "I-43d", "property": "point defect", "of": {"defect": "Sn on Bi's site"}, "method": {"name": "r²SCAN+rVV10 supercell at one k-point, searched from several starting structures in PBEsol, corrected for its size, and set against HSE06's band edges", "program": "VASP 6.6.1, with our DFT code for the band edges and the permittivity, and pydefect 0.10.1 for the correction", "known_error": "Twenty-four acceptors' levels were 0.26 eV from measured ones on average, and mostly too deep; formation energies were 0.5 eV off for Schottky and Frenkel pairs, nearly all in halides, and a like calculation of neutral oxygen vacancies was 0.8 eV off."}, "notes": ["Charges from +1 to −1 were calculated, in a supercell of 60 atoms whose images lie 10.3 Å apart. There, at one mean-value k-point, away from Γ, VASP relaxed nine defect structures with PBEsol, and then, with r²SCAN+rVV10, the best at each charge that the defect held. A relaxation stops, often at its first step in the second functional, once it is predicted to gain under 4 meV more in the first or 8 meV in the second, and that gain is counted. One that runs out of steps may have up to 50 meV left. The size correction (after Kumagai and Oba) uses a static permittivity of 34.", "Only the nearest neighbours are listed, so longer bonds may be left out.", "The remaining notes are on the crystal's structure and ground state.", "The ground state's band edges weren't searched for again with spin–orbit coupling, so its gap with that may be too wide. The ground state's two gaps alone don't show whether spin–orbit coupling has inverted the bands.", "Without spin–orbit coupling, the gap in r²SCAN+rVV10 of a compound of Pb, Bi or Po can be far wider than the real one, as it is in PbTe and Bi₂Te₃.", "With spin–orbit coupling a gap in r²SCAN+rVV10 is usually too narrow, unless the bands are inverted, so it needn't be nearer the real one than the gap without."], "caution": "Some of these results are doubtful; see the notes after them.", "structure": {"cell": {"a": 10.334}, "sites": [["La", "12a", 0.375, 0, 0.25], ["Au", "12b", 0.875, 0, 0.25], ["Bi", "16c", 0.0874, 0.0874, 0.0874]], "relaxed_in": "r²SCAN+rVV10", "starting_structure": "a calculated one from the Materials Project"}, "values": {"host_band_gap_eV": 0.77, "stable_charges": [0, -1], "transition_levels": [{"charges": "0/-1", "above_valence_band_eV": 0.1, "below_conduction_band_eV": 0.67}], "formation_energy_with_fermi_level_at_valence_band_top_eV": {"0": 0.3, "-1": 0.4}, "formation_energy_with_fermi_level_in_mid_gap_eV": 0.01, "growth_for_these_energies": {"favours_the_defect": "most", "chemical_potentials_from_elements_at_0_K_eV": {"Sn": -0.09, "Bi": -0.27}, "in_equilibrium_with": ["solid LaBi from the Materials Project", "solid La₂Au₃Sn₆ (structure by analogy)", "solid LaAuSn from the Materials Project"]}, "unpaired_electrons": {"0": 1, "-1": 0}}, "ground_state": {"method": "r²SCAN+rVV10", "program": "our DFT code", "energy_above_hull_meV_per_atom": 0, "magnetic_order": "none"}, "notes_on_the_results": {"notes": ["Aligned by the mean electrostatic potential, HSE06's valence-band top lies 0.11 eV below r²SCAN+rVV10's, and its conduction-band bottom 0.09 eV above r²SCAN+rVV10's, whose gap is 0.58 eV with the supercell's settings. These values leave out spin–orbit coupling, which narrows the ground state's gap by 0.20 eV. Unless it is said below, a deep level stays put while those edges move, so its depth changes by that edge's shift.", "At a charge of 0 the hole has a wide orbital made of the band's own states, so that hole's energy is counted from the valence-band top, and moves with it from r²SCAN to HSE06.", "At a charge of −1, it has 3 Au at 2.80 Å and 6 La at 3.43 to 3.62 Å, where Bi had 3 Au at 2.91 Å and 6 La at 3.53 to 3.62 Å. At a charge of 0, with one unpaired electron, it has 3 Au at 2.79 Å and 6 La at 3.55 to 3.60 Å, where Bi had 3 Au at 2.91 Å and 6 La at 3.53 to 3.62 Å.", "Much of the conduction-band bottom lies on La, whose 4f levels r²SCAN+rVV10 misplaces, so the defect's levels are less sure than usual.", "These further numbers aren't settled. A state at a charge of +1 isn't counted, since a carrier is too loosely held for this method to be trusted on its energy. If it is counted, then by r²SCAN+rVV10's own states, at +1, 0 and −1, (+1/0) lies 0.01 eV above the valence-band top. A carrier in a wide orbital is counted from its band edge there, and moves with it from r²SCAN to HSE06. The energy of so spread a hole depends on the cell. At its one k-point, the perfect crystal's highest filled level lies 0.10 eV below the valence-band top.", "With the Fermi level less than 0.37 eV below the conduction-band bottom its energy is below zero, so it would form until it had pushed the Fermi level back."]}, "run_times": {"this_property": ["Our DFT code, r²SCAN single point, 2 runs (20 atoms): 20 s (3×3×3 k-mesh) and 44 s (5×5×5 k-mesh) on 4 vCPUs (AMD EPYC).", "Our DFT code, r²SCAN single point with band energies, 2 runs (20 atoms, 4×4×4 k-mesh): 18 s (bands at 20 k-points) and 32 s (bands at 28 k-points) on 16 vCPUs (AMD EPYC).", "Our DFT code, r²SCAN single point with band energies (20 atoms, 4×4×4 k-mesh, bands at 12 k-points): 56 s on 4 vCPUs (AMD EPYC).", "Our DFT code, HSE06 single point with band energies (20 atoms, 3×3×3 k-mesh, bands at 3 k-points): 4.8 min on 16 vCPUs (AMD EPYC).", "Our DFT code, r²SCAN single point with band energies (20 atoms, 32 k-points, bands at 4 k-points): 32 s on 4 vCPUs (AMD EPYC).", "Our DFT code, r²SCAN DFPT Γ-point phonons, permittivity and Born charges with their ground state (20 atoms, 5×5×5 k-mesh, further k-points of its own for the field's response): 5.3 min on 16 vCPUs (AMD EPYC).", "pydefect, finite-size charge corrections, 8 runs: 2 to 3 s each on 4 vCPUs (AMD EPYC), summing to 19 s.", "Its runs, timed or not, include those on the perfect crystal, and any on an element, but not those behind its hull of competing phases."]}}